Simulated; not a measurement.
{"formula": "TlAlPo2", "space_group": "I4/mcm", "property": "refractive index and optical absorption", "method": {"name": "r²SCAN with spin–orbit coupling, by independent particles, with the shift that would give HSE06's gap without the coupling, and without excitons, local fields or phonons", "program": "dft", "known_error": "In our tests it missed 15 measured gaps of compounds of Tl, Pb or Bi by 0.4 eV on average, mostly too low, and eight refractive indices were 4% too high."}, "notes": ["Each transition is smeared by 0.1 eV, which limits how well an onset is placed.", "The remaining notes are on the crystal's structure and ground state.", "Nearly all the compounds of Po from which the hull is built are copies of like elements' compounds, so a missing competing phase is likelier than usual.", "The ground state's two gaps alone don't show whether spin–orbit coupling has inverted the bands.", "Without spin–orbit coupling, the gap in r²SCAN+rVV10 of a compound of Pb, Bi or Po can be far wider than the real one, as it is in PbTe and Bi₂Te₃.", "With spin–orbit coupling a gap in r²SCAN+rVV10 is usually too narrow, unless the bands are inverted, so it needn't be nearer the real one than the gap without."], "values": {"refractive_index_at_long_wavelengths": 4.01, "electronic_permittivity": 16.1, "refractive_index_at_589_nm": 4.1, "refractive_index_at_589_nm_by_polarisation": {"across c": 3.88, "along c": 4.52}, "birefringence_at_long_wavelengths": 0.002, "birefringence_at_589_nm": 0.642, "abbe_number": null, "onset_of_direct_absorption_at_1_per_μm_eV": 0.59, "onset_above_band_gap_eV": 0.45, "onset_of_direct_absorption_at_10_per_μm_eV": 1.23, "direct_absorption_at_589_nm_per_μm": 36, "efficiency_of_an_ideal_solar_cell_0.5_μm_thick_by_direct_absorption_percent": 0.5}, "structure": {"cell": {"a": 8.686, "c": 6.963}, "sites": [["Tl", "4a", 0, 0, 0.25], ["Al", "4b", 0, 0.5, 0.25], ["Po", "8h", 0.1729, 0.6729, 0]], "relaxed_in": "r²SCAN+rVV10", "starting_structure": "a guess, made by putting other elements into another crystal's structure, with its cell estimated from like compounds, by learned potentials and a fit to DFT's volumes"}, "ground_state": {"method": "r²SCAN+rVV10", "program": "dft", "energy_above_hull_meV_per_atom": 0, "magnetic_order": "none"}, "notes_on_the_results": {"notes": ["Every transition is moved up by 0.05 eV, which without the coupling would make the least direct gap 0.58 eV, as in HSE06. The coupling narrows r²SCAN's least direct gap by 0.24 eV, to 0.29 eV, which the shift makes 0.34 eV. It narrows r²SCAN's band gap by 0.43 eV, and the same change turns the 0.58 eV in HSE06 into 0.15 eV.", "Some polarisation reaches 1 per μm at 0.57 eV, and at 0.72 eV all of them do, a spread of 0.15 eV. By axis, it is first reached at 0.57 eV across c and 0.72 eV along c.", "Up to 7 eV, the mean ε₂, smoothed by 0.1 eV, has peaks of 16 at 2.5 eV and 15 at 3.5 eV.", "Light of 589 nm lies above the direct gap, so the index there is the real part of a complex one, which we haven't tested and which can change fast with the wavelength. The mean index doesn't rise from 656 nm to 486, where it is 4.20 and 3.59, so it has no Abbe number.", "Sunlight (AM1.5G) offers 69.0 mA/cm² above the band gap of 0.15 eV, of which a film 500 nm thick on a mirror, with no reflection at its front, absorbs 63.1 by direct transitions. With only the radiative loss of a perfect absorber with that gap, a film's efficiency would be 0.5%.", "Without the coupling, by the same functional and shift, absorption would reach 1 per μm at 1.03 eV, which is 0.45 eV above its band gap of 0.58 eV; the spread between polarisations would be 0.83 eV; at 589 nm the absorption would be 21 per μm and the index 4.31; a film's efficiency would be 13.2%."]}, "run_times": {"this_property": ["r²SCAN single point, 2 runs (8 atoms): 11 s (32 k-points) and 16 s (192 k-points) on 4 vCPUs (Intel Xeon).", "r²SCAN single point with band energies, 3 runs (8 atoms, 96 k-points): from 20 s (bands at 8 k-points) to 40 s (bands at 59 k-points) on 4 vCPUs (Intel Xeon), summing to 82 s.", "HSE06 single point with band energies (8 atoms, 4×4×4 k-mesh, bands at 2 k-points): 31 s on 16 vCPUs (Intel Xeon).", "r²SCAN+SOC single point with band energies (8 atoms, 4×4×4 k-mesh, with a search for the band edges over many further k-points): 2.1 min on 16 vCPUs (Intel Xeon).", "r²SCAN+SOC ground state and band symmetries (8 atoms, 4×4×4 k-mesh): 57 s on 16 vCPUs (Intel Xeon).", "r²SCAN+SOC single point with independent-particle optics (8 atoms, 6×6×6 k-mesh, 18×18×18 k-mesh for the optics, 92 empty bands): 30 min on 32 vCPUs (Intel Xeon).", "r²SCAN single point with independent-particle optics (8 atoms, 6×6×6 k-mesh, 18×18×18 k-mesh for the optics, 46 empty bands): 6.5 min on 16 vCPUs (Intel Xeon).", "r²SCAN single point with independent-particle optics (8 atoms, 5×5×5 k-mesh, 46 empty bands, k·p interpolation between the k-points): 75 s on 4 vCPUs (AMD EPYC).", "Together these used 19 vCPU-hours."]}}